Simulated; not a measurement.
{"formula": "TiB2", "space_group": "P6/mmm", "property": "dilute substitutional solute", "of": {"solute": "Bi"}, "method": {"name": "r²SCAN supercell, relaxed in a fixed cell and corrected for its strain", "program": "dft", "known_error": "In pure non-magnetic metals, plain r²SCAN missed 22 measured heats of solution by 0.13 eV on average and up to 0.5, 32 changes of volume by 0.6 Å³ and up to 3.8, with transition metals' the worst, and 18 bindings with a vacancy by 0.07 eV and up to 0.2, and all three heats at saturation were 0.3 to 0.7 eV too high; no compound was checked."}, "notes": ["One atom of Bi took the place of one of Ti or B in a supercell of 81 atoms that repeats every 9.6 Å, and the atoms were relaxed in the fixed cell. Each of two unlike sites was calculated."], "caution": "Some of these results are doubtful; see the notes after them.", "structure": {"cell": {"a": 3.025, "c": 3.222}, "sites": [["Ti", "1a", 0, 0, 0], ["B", "2d", "1/3", "2/3", 0.5]], "relaxed_in": "r²SCAN", "starting_structure": "a measured one from the Crystallography Open Database"}, "values": {"replaces": "Ti", "heat_of_solution_from_its_element_eV": 7.62, "chemical_potential_of_the_replaced_atom_for_that_heat_from_its_element_eV": -3.35, "heat_of_solution_at_saturation_eV": 7.62, "change_of_volume_Å3_per_solute_atom": 14.0, "strongest_binding_with_a_neighbouring_vacancy_that_is_not_rare_at_that_chemical_potential_eV": 0.9, "that_vacancy_is_of": "Ti"}, "ground_state": {"method": "r²SCAN", "program": "dft", "energy_above_hull_meV_per_atom": 0, "magnetic_order": "none"}, "notes_on_the_results": {"notes": ["Its heat of solution on Ti is 7.62 eV, counted from rhombohedral Bi (space group R-3m). That is for the growth of the host that favours the solute most, with a chemical potential, counted from the element at 0 K, of −3.35 eV for Ti, in equilibrium with elemental B. The heat would be 10.62 eV on B, in the growth that favours each. So those differences needn't be site preferences. The Bi prefers the site of Ti to that of B by 4.55 eV where the host is grown poorest in Ti, and the site of B to that of Ti by 0.10 eV where it is poorest in B. None of the compounds of Bi that were calculated would form first in that growth, so the heat at saturation is the same. The higher the heat at saturation, the less dissolves.", "With the Bi on Ti, relaxing moves the nearest atoms: 12 B by 0.12 Å outwards. The Bi stays on the site, and as nearest neighbours has 12 B at 2.50 Å. By the cell's stress and the host's bulk modulus, each atom of Bi would swell the crystal by 14.0 Å³, or 165% of a mean atom's volume. For the fixed cell's strain, 0.15 eV has been taken off its energy there. For a large misfit, larger cells changed the heats by up to 0.2 eV in our three tests, and may change them by more. This state has no moments, and no run started with one on the solute.", "On B the Bi would change the volume by +24.4 Å³, and has 3 B at 2.09 Å.", "Its binding energy with a vacancy of Ti at 3.02 Å is 0.90 eV, so they attract. There the Bi, which is on Ti, moves 0.23 Å towards the empty site. With other neighbours it is 1.65 eV for B at 2.38 Å and 0.43 eV for Ti at 3.22 Å. Each is counted from the solute and the vacancy in cells of their own, with every cell corrected for its strain. A lone vacancy takes 2.08 eV on Ti and 3.40 eV on B, in the growth for which the heat of solution is given. The vacancies' order may differ at other chemical potentials. No other form of a vacancy was sought, such as one in which another element's atom has moved in or two neighbours have bonded, and that can be much cheaper. A kind that takes over 0.3 eV more than the cheapest is rare, and its binding doesn't count. The defects shift the Fermi level of so small a cell, which by our rough estimate may make the strongest binding that counts, 0.90 eV, too high by 0.1 eV.", "No site between the atoms was calculated. Each cell without a vacancy was relaxed again after the Bi had been pushed 0.3 Å off its place, so that no symmetry could hold it. That gained no more than 0.02 eV. The cells with a vacancy kept their starting symmetry. A lower form may still have been missed. Zero-point motion and the entropy of vibrations are left out."]}, "run_times": {"this_property": ["Choice of a supercell: 2 s on 16 vCPUs (Intel Xeon).", "r²SCAN single point, 17 runs: from 9 s (3 atoms, 5,832 k-points) to 5.0 min (80 atoms, 6×6×6 k-mesh) on 16 vCPUs (AMD EPYC), summing to 19 min.", "r²SCAN relaxation in a fixed cell, 16 runs (3×3×3 k-mesh): from 15 s to 4.6 min (both of those: 81 atoms, 5 steps) on 16 vCPUs, summing to 15 min.", "Together these used 9.2 vCPU-hours.", "Its runs, timed or not, include those on the perfect crystal, but not any shared ones behind its elements' energies and its competing phases."]}}